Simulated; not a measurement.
{"formula": "GeSeS", "space_group": "I-42d", "property": "random alloy", "of": {"alloy": "Ge(Se1-xSx)2", "x": 0.5}, "method": {"name": "r²SCAN+rVV10 on a special quasirandom cell of 96 atoms, at 0 K and without the entropy of mixing; the gap is HSE06's without spin–orbit coupling, self-consistent on one k-point, plus what a dense mesh adds in the end members, and with degenerate band edges averaged", "program": "The DFT code, and icet 4.0 for the arrangement", "known_error": "In our tests on 150 semiconductors to which it gave 1 to 4 eV, HSE06 missed the measured gap by 0.3 eV on average, and was up to about 1 eV too narrow in ionic ones; in 15 alloys, mostly of tetrahedral semiconductors, its bowing was 0.2 eV off on average."}, "notes": ["A point with no name holds a band edge of an end member, and in the alloy may lie on a valley's slope.", "The distances are means over each shared site's 2 nearest atoms.", "Coordinates of k are in the reciprocal axes of the conventional cell."], "structure": {"cell": {"a": 5.7, "c": 9.321}, "sites": [["Ge", "4a", 0, 0, 0], [{"Se": 0.5, "S": 0.5}, "8d", 0.2407, 0.25, 0.125]], "relaxed_in": "r²SCAN+rVV10", "starting_structure": "one between the relaxed GeSe2 and GeS2, both begun in the structure of GeSe2, which is a calculated one from the Materials Project"}, "values": {"band_gap_eV": 2.74, "band_gap_with_spin_orbit_eV": 2.71, "gap_type": "indirect", "valence_top_at": "Γ", "conduction_bottom_at": "near k = (0, 0, 0.97)", "least_direct_gap_eV": 3.06, "gaps_to_the_conduction_edge_at_other_points_eV": {"near k = (0.23, 0, 1)": 2.88, "zone-boundary point k = (0.5, 0.5, 0)": 3.05}, "bowing_at_this_x_eV": 0.93, "end_members_gaps_in_this_structure_eV": {"GeSe2": 2.37, "GeS2": 3.56}, "mixing_energy_meV_per_atom": 5.8, "interaction_parameter_eV_per_shared_site": 0.035, "formation_energy_eV_per_atom": -0.345, "density_g_per_cm3": 4.03, "volume_Å3_per_atom": 25.23, "volume_above_vegards_law_percent": 0.6, "mean_nearest_neighbour_distances_Å": {"Ge–Se": 2.36, "Ge–S": 2.23}}, "ground_state": {"method": "r²SCAN+rVV10", "program": "dft", "energy_above_hull_meV_per_atom": 6}, "notes_on_the_results": {"notes": ["The gap with spin–orbit coupling is HSE06's, less the 0.03 eV that the coupling takes from r²SCAN+rVV10's gap in this cell.", "The structure is the supercell's average, in GeSe2's symmetry, and the atoms lie up to 0.16 Å from its sites. A learned potential took the relaxation's first steps, and DFT finished it.", "The formation energy is relative to diamond Ge, orthorhombic S₈ and trigonal Se."]}, "run_times": {"this_property": ["r²SCAN+rVV10 single point, 2 runs (6 atoms): 11 s (75 k-points, spin-polarised) and 11 s (245 k-points) on 4 vCPUs (Intel Xeon 6975P-C).", "r²SCAN+rVV10 relaxation (6 atoms, 75 k-points, 7 steps): 14 s on 4 vCPUs (Intel Xeon Platinum 8488C).", "r²SCAN+rVV10 single point with band energies, 3 runs (6 atoms, 75 k-points): from 5 s (bands at 6 k-points) to 13 s (bands at 29 k-points) on 4 vCPUs (Intel Xeon), summing to 28 s.", "The learned potential PET-MAD, first guess at the structure, which DFT may not use (6 atoms): 13 s on 4 vCPUs (AMD EPYC).", "r²SCAN+rVV10 single point, 5 runs (6 atoms): from 6 s (75 k-points, spin-polarised) to 10 s (128 k-points) on 4 vCPUs (AMD EPYC), summing to 38 s.", "r²SCAN+rVV10 relaxation, 2 runs (6 atoms, 75 k-points, 6 steps): 11 s each on 4 vCPUs (AMD EPYC).", "r²SCAN+rVV10 relaxation (96 atoms, 2×2×2 k-mesh, 6 steps): 2.5 min on 16 vCPUs (AMD EPYC).", "r²SCAN+rVV10 single point with band energies, 5 runs (6 atoms): from 5 s (75 k-points, bands at 18 k-points) to 9 s (75 k-points, bands at 61 k-points) on 4 vCPUs (AMD EPYC), summing to 32 s.", "r²SCAN+rVV10 single point with band energies (96 atoms, 1 k-point, bands at 15 k-points): 2.0 min on 16 vCPUs (AMD EPYC).", "The learned potential PET-MAD, relaxations of the shaken end members, with the choice of their supercell (96 atoms): 49 s on 4 vCPUs (AMD EPYC).", "HSE06 single point with band energies, 4 runs (6 atoms, bands at 6 k-points): from 10 s to 26 s (both of those: 75 k-points) on 16 vCPUs (AMD EPYC), summing to 68 s.", "icet and the learned potential PET-MAD, search for a special quasirandom structure, and its relaxation to start DFT from (96 atoms): 44 s on 4 vCPUs (AMD EPYC).", "r²SCAN+rVV10+SOC single point with band energies, 2 runs (6 atoms, 16 k-points, bands at 6 k-points): 10 to 14 s each on 4 vCPUs (AMD EPYC).", "r²SCAN+rVV10+SOC single point with band energies (96 atoms, 1 k-point, bands at 2 k-points): 2.9 min on 16 vCPUs (AMD EPYC).", "HSE06 single point with unfolded bands (96 atoms, 1 k-point, bands at 6 k-points): 42 min on 32 vCPUs (AMD EPYC).", "Together these used 25 vCPU-hours.", "Its runs, timed or not, include those on its pure end members."]}}